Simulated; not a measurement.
{"title": "Surface group's replacement, on hydroxylated α-Al₂O₃(0001), with 15.3 bridging OH per nm²: CF₃COOH replaces a surface OH with O₂CCF₃, releasing H₂O", "sort": "surface group's replacement", "process": "Steps of this sort occur in a surface's treatment before or during atomic layer deposition. These molecules and this surface are one of many combinations that were calculated for comparison, and need not be a working process.", "equation": "OH* + CF₃COOH → O₂CCF₃* + H₂O", "notation": "A star marks what is bound to the surface.", "surface": "hydroxylated α-Al₂O₃(0001), with 15.3 bridging OH per nm²", "molecules": ["CF₃COOH, trifluoroacetic acid", "H₂O, water"], "series": [{"series": "on several surfaces: CF₃COOH replaces a surface OH with O₂CCF₃, releasing H₂O", "what_changes": "the surface", "here": "hydroxylated α-Al₂O₃(0001), with 15.3 bridging OH per nm²"}, {"series": "on hydroxylated α-Al₂O₃(0001), with 15.3 bridging OH per nm²: HY replaces a surface OH with Y, releasing H₂O", "what_changes": "the molecule HY", "here": "CF₃COOH"}], "method": {"slab": "The slab was cut from the bulk crystal, with 4 Al–O₃–Al layers, of which the lowest is held. Each outer Al was replaced by three H. Its back is bare and relaxed. The cell has r²SCAN+rVV10's own lattice constants. For this record DFT relaxed all but the 35 held atoms of the slab's 154 (Al₄₉H₂₁O₈₄), in a periodic cell of 12.58 by 12.58 Å at 120° (1.37 nm²) that is 25 Å high.", "dft": "Plane-wave PAW DFT in our DFT code, with a cutoff of 570 eV (around which the plane waves fade out), the Γ point alone, Gaussian smearing of 0.01 eV and a dipole correction. Each gas is one molecule in a box, at the same cutoff. Structures were converged on r²SCAN+rVV10's own forces, to 0.03 eV/Å unless a doubt says otherwise, by our optimiser, in which a learned potential only chooses the next point. Each energy is then a single point with a search for lower electronic states, magnetic ones included. The values in HSE06-D3(BJ), rev-vdW-DF2, RPBE and ωB97M-V are such single points on r²SCAN+rVV10's structures, and not those methods' own minima or saddles. RPBE has no dispersion term, so can put a state that dispersion binds, as it does a large adsorbed molecule, far too high.", "search": "Paths were searched with the potential PET-MAD (PET-MAD-S 1.6, learned from r²SCAN without spin), with D3(BJ) added. From 8 choices of reacting atoms it relaxed 240 poses with the bonds half made, tried to climb from 48 of them to saddles, and drove the bonds from 30 other starts, and found 11 paths, repeats included. The choices were of these sorts: in place of an OH bonded to two Al, with the molecule's hydrogen going straight to the OH; in place of an OH bonded to two Al, with the acid's other oxygen binding. A second learned potential made 156 further searches for saddles and relaxed 200 poses of the adsorbed gas. 6 of the lowest paths were then tried in DFT. A path, or another reaction altogether, may exist.", "warnings": "The optimiser's points go through the program's interface for dynamics, which can warn of a trajectory's energy whenever the search jumps to an unrelated structure. A real change of electronic state at a given structure shows against its single point, and is then listed as a doubt."}, "known_errors": ["This sort of step hasn't been checked against measurements. Where 17 of our saddles' energies from the gas were set against experiments, mostly for small molecules on silicon and metals, r²SCAN+rVV10 was off by 0.38 eV on average (70% of their mean size), and too low in 16. On the same structures the error was 0.30 eV (55%) in rev-vdW-DF2, 0.28 eV (51%) in RPBE.", "In 97 random steps of this kind, searched with one potential, a second search with twice the tries found a path more than 0.1 eV lower, or one with no barrier, in 16, where barriers averaged 0.9 eV. Three slower ones hadn't ended, and neither search can find a mechanism that wasn't among its routes.", "On our structures, mostly of non-metals, VASP's single points repeated 133 of r²SCAN+rVV10's barriers to 0.008 eV on average (1% of their mean size), and 159 reaction energies to 0.012 eV (1%). A finer k-mesh moved such values by under 0.01 eV on average (under 1%), and by 0.17 eV at most.", "Energies are electronic ones, extrapolated to no smearing, with no zero-point, thermal or entropy terms and no spin–orbit coupling. They hold for this slab and coverage, and the slab's size wasn't varied for this case."], "doubts": ["Some of these results are doubtful; see the notes after them."], "reacting_bonds": {"where_the_product's_search_began": "in place of an OH bonded to two Al, with the acid's other oxygen binding", "bonds_to_form": ["H162–O114", "Al110–O157"], "bonds_to_break": ["O155–H162"], "bonds_free_to_break_or_stay": ["Al100–O114", "Al110–O114"]}, "outcome": "No path for this step was found, so the barrier is unknown. One search ended thus: “The search hadn't ended after 540 DFT calculations.” The product is the lowest that a separate search with the potential found, relaxed by DFT.", "values": [{"quantity": "barrier", "definition": "No path was found.", "eV": null}, {"quantity": "reaction energy", "definition": "The energy of the products apart less that of the reactants apart. It's negative where the step releases energy.", "eV": {"r²SCAN+rVV10": -0.31, "HSE06-D3(BJ)": -0.29, "rev-vdW-DF2": -0.26, "RPBE": 0.29, "ωB97M-V": -0.33}, "agreement": "The slab's 4 methods with dispersion agree on the sign, and span 0.07 eV, or 23% of r²SCAN+rVV10's value. RPBE, without dispersion, has the opposite sign to r²SCAN+rVV10."}], "states": {"about": "All of these are r²SCAN+rVV10's, unless a key names another method. An atom's number is its place in the cell, and a bonded neighbour is any atom within about 1.3 times the sum of the covalent radii, which at a saddle can be a mere contact. Stiff vibrations are the harmonic ones above 1300 cm⁻¹, of the atoms around the reacting bonds alone. A slab's gap and edges are those of the whole thin slab at its k-points, surface states and underside included, so they aren't the material's own. Where a molecule has no bound empty level, its LUMO is a state of its box. The dipole is the whole cell's, and is positive where its positive end is on top.", "in_order": [{"state": "the surface before the step", "is": "a minimum", "lengths_Å": {"Al100–O114": 1.94, "Al110–O114": 1.83}, "stiff_vibrations_per_cm": [3837], "bonded_neighbours_Å": {"Al100": "O92 1.89, O86 1.89, O81 1.89, O128 1.93, O121 1.93, O114 1.94", "Al110": "O129 1.82, O124 1.82, O114 1.83, O93 1.91, O89 1.94, O81 1.95", "O114": "H135 0.96, Al110 1.83, Al100 1.94"}, "bader_charges_e": {"Al100": 2.6, "Al110": 2.6, "O114": -1.44}, "gap_eV": {"r²SCAN+rVV10": 5.0, "HSE06-D3(BJ)": 5.69}, "band_edges_from_the_vacuum_eV": {"r²SCAN+rVV10": {"highest_filled": -5.57, "lowest_empty": -0.57}, "HSE06-D3(BJ)": {"highest_filled": -6.32, "lowest_empty": -0.63}}, "dipole_e_Å": 0.84}, {"state": "the arriving gas", "is": "a molecule of C₂HO₂F₃", "lengths_Å": {"O155–H162": 0.97}, "stiff_vibrations_per_cm": [1364, 1847, 3724], "bonded_neighbours_Å": {"O155": "H162 0.97, C156 1.34", "O157": "C156 1.19", "H162": "O155 0.97"}, "bader_charges_e": {"O155": -1.14, "O157": -1.18, "H162": 0.61}, "homo_lumo_gap_eV": {"r²SCAN+rVV10": 5.75, "HSE06-D3(BJ)": 7.22}}, {"state": "the surface after the step", "is": "a minimum", "lengths_Å": {"Al110–O157": 1.9}, "stiff_vibrations_per_cm": [1351, 1733], "bonded_neighbours_Å": {"Al100": "O92 1.83, O121 1.87, O81 1.87, O86 1.87, O128 1.89, O157 2.33", "Al110": "O129 1.80, O124 1.80, O157 1.90, O93 1.92, O89 1.92, O81 1.94", "O155": "C156 1.22", "O157": "C156 1.29, Al110 1.90, Al100 2.33"}, "bader_charges_e": {"Al100": 2.6, "Al110": 2.6, "O155": -1.2, "O157": -1.39}, "gap_eV": {"r²SCAN+rVV10": 4.73, "HSE06-D3(BJ)": 6.03}, "band_edges_from_the_vacuum_eV": {"r²SCAN+rVV10": {"highest_filled": -6.32, "lowest_empty": -1.59}, "HSE06-D3(BJ)": {"highest_filled": -7.09, "lowest_empty": -1.06}}, "dipole_e_Å": 0.27, "other_bonds_since_the_reactants": "Al100–O157 formed"}, {"state": "the leaving gas", "is": "a molecule of H₂O", "lengths_Å": {"H162–O114": 0.96}, "stiff_vibrations_per_cm": [1642, 3812, 3913], "bonded_neighbours_Å": {"O114": "H162 0.96, H135 0.96", "H162": "O114 0.96"}, "bader_charges_e": {"O114": -1.14, "H162": 0.57}, "homo_lumo_gap_eV": {"r²SCAN+rVV10": 7.22, "HSE06-D3(BJ)": 7.97}}]}, "structures": {"about": "Positions in Å of the reacting groups and the atoms that hold them, with the vacuum along +z. The slab is periodic in its plane, so two bonded atoms may be printed a cell apart. The minima and saddles are r²SCAN+rVV10's.", "the surface before the step": "O81 2.97 6.34 10.46; O86 0.21 5.63 10.47; O89 3.81 8.74 10.47; O92 2.20 3.59 10.47; O93 1.30 8.26 10.47; Al100 1.80 5.19 11.39; Al110 2.67 7.80 11.72; O114 1.55 6.67 12.61; O121 0.62 4.21 12.57; O124 4.21 7.32 12.57; O128 3.17 4.65 12.63; O129 2.27 9.32 12.63; H135 1.95 6.38 13.44", "the surface after the step": "O81 2.94 6.35 10.52; O86 0.23 5.65 10.47; O89 3.81 8.74 10.46; O92 2.21 3.56 10.44; O93 1.30 8.24 10.51; Al100 1.80 5.11 11.34; Al110 2.71 7.83 11.74; O121 0.64 4.27 12.54; O124 4.25 7.32 12.53; O128 3.16 4.67 12.58; O129 2.29 9.36 12.59; O155 1.08 5.61 14.74; C156 1.53 6.60 14.19; O157 1.65 6.80 12.93; C158 1.95 7.74 15.18; F159 1.09 8.79 15.11; F160 1.92 7.30 16.43; F161 3.19 8.22 14.97"}, "notes_on_the_results": {"doubts": ["Off the path, the search met a minimum at -1.18 eV in r²SCAN+rVV10, in which bonds have already changed (O155–H162 parted). So there may be an easier way, and no value counts from it.", "One of the potential's lowest adsorbed complexes reacted as DFT relaxed it, by this step or another, so there may be a way with no barrier, or a deeper well before the saddle."]}, "run_times": ["search for the step's paths with the learned potential PET-MAD and D3(BJ), 2 runs (162 atoms): 3,599 to 8,055 s each on 16 vCPUs (AMD EPYC, Intel Xeon).", "first guesses at the step's saddles with the learned potential PET-MAD and D3(BJ), 2 runs (162 atoms): 468 to 508 s each on 16 vCPUs (AMD EPYC).", "searches for saddles and their ends with a learned potential, and not DFT, 6 runs (162 atoms): 39 to 504 s each on one shared H100.", "turning groups about their bonds, with no energies, 2 runs: 3 s each on 4 vCPUs (AMD EPYC, Intel Xeon).", "relaxations with a learned potential, and not DFT, 3 runs (159 to 162 atoms): 42 to 54 s each on one shared H100.", "checks of the proposed structures with the learned potential PET-MAD and D3(BJ), 3 runs (162 atoms): 75 to 453 s each on 8 vCPUs (AMD EPYC, Intel Xeon).", "r²SCAN+rVV10 relaxation in our DFT code, with the learned potential PET-MAD choosing the steps, 15 runs (154 to 162 atoms): 36 to 308 s each on 16 vCPUs (AMD EPYC, Intel Xeon).", "r²SCAN+rVV10 single point in our DFT code, with a search for lower electronic states, 15 runs (154 to 162 atoms): 54 to 118 s each on 16 vCPUs (AMD EPYC, Intel Xeon).", "r²SCAN+rVV10 relaxation of a molecule in our DFT code, with the learned potential PET-MAD choosing the steps, 2 runs (3 to 8 atoms): 30 to 41 s each on 8 vCPUs (AMD EPYC).", "r²SCAN+rVV10 single point of a molecule in our DFT code, with a search for lower electronic states, 2 runs (3 to 8 atoms): 25 to 31 s each on 8 vCPUs (AMD EPYC).", "r²SCAN+rVV10 search for saddles and their ends in our DFT code, with the learned potential PET-MAD choosing the steps, 2 runs (162 atoms): 10,121 to 15,803 s each on 16 vCPUs (AMD EPYC, Intel Xeon).", "search for the lowest product with the learned potential PET-MAD and D3(BJ) (162 atoms): 870 s on 16 vCPUs (AMD EPYC).", "rev-vdW-DF2 single point of a molecule in our DFT code, with a search for lower electronic states, 2 runs (3 to 8 atoms): 12 to 19 s each on 8 vCPUs (AMD EPYC).", "RPBE single point of a molecule in our DFT code, with a search for lower electronic states, 2 runs (3 to 8 atoms): 13 to 16 s each on 8 vCPUs (AMD EPYC).", "HSE06-D3(BJ) single point of a molecule in our DFT code, with a search for lower electronic states, 2 runs (3 to 8 atoms): 18 to 36 s each on 8 vCPUs (AMD EPYC).", "ωB97M-V single point of a molecule in our DFT code, with a search for lower electronic states, 2 runs (3 to 8 atoms): 37 to 100 s each on 8 vCPUs (AMD EPYC).", "rev-vdW-DF2 single point in our DFT code, with a search for lower electronic states, 2 runs (154 to 159 atoms): 57 to 59 s each on 16 vCPUs (AMD EPYC).", "RPBE single point in our DFT code, with a search for lower electronic states, 2 runs (154 to 159 atoms): 33 to 45 s each on 16 vCPUs (AMD EPYC).", "HSE06-D3(BJ) single point in our DFT code, with a search for lower electronic states, 2 runs (154 to 159 atoms): 13 to 21 s each on one H200.", "ωB97M-V single point in our DFT code, with a search for lower electronic states, 2 runs (154 to 159 atoms): 21 to 25 s each on one H200.", "r²SCAN+rVV10 force constants by finite differences in our DFT code, 2 runs (154 to 159 atoms): 802 to 885 s each on 16 vCPUs (AMD EPYC).", "r²SCAN+rVV10 force constants by finite differences in our DFT code, 2 runs (3 to 8 atoms): 57 to 84 s each on 8 vCPUs (AMD EPYC)."]}